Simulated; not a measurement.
{"formula": "FeSnWO6", "space_group": "C2/c", "property": "Mössbauer parameters", "of": {"nucleus": "119Sn"}, "method": {"name": "r²SCAN", "program": "dft", "known_error": "In our tests its isomer shifts missed 27 measured ones by 0.12 mm/s on average, and its splittings were typically a quarter off, and too large for tin(II)."}, "notes": ["The parameters are for atoms at rest. Velocities are for the γ ray of 23.87 keV. They are calculated without the U, on the structure and in the magnetic order that r²SCAN+U gave. The splitting has the sign of eQVzz, for the excited level's tabulated quadrupole moment Q of −132 mb (Stone, IAEA, INDC(NDS)-0833, 2021).", "The hyperfine field rests on the calculated magnetic order, leaves out its orbital and dipolar parts, and isn't given as a value. At Sb in Pd₂MnSb it was 15% too large (Phys. Rev. C 13, OSTI 7362589).", "The isomer shift is against CaSnO₃ or SnO₂, from the density at the nucleus by a straight line that is fitted to the measured shifts of 27 sites. How well it ranks similar crystals hasn't been tested.", "Spin–orbit coupling is left out, which can move the gradients at and beside Sn and W. In our tests it moved some heavy elements' by next to nothing, and Bi's in Bi₂Se₃ by over half.", "The gradients are those of the magnetic state, whose order, uneven filling of the orbitals or slight distortion can give a site a gradient or an asymmetry that the structure's symmetry forbids.", "The remaining notes are on the crystal's structure and ground state.", "In our tests on oxides, the gap in r²SCAN with a U missed measured ones by 0.5 eV on average, and was about as often too wide as too narrow.", "r²SCAN+U can choose the wrong magnetic order, or give one to a crystal that really has none.", "With a U, an order of the d orbitals can distort a crystal far more than it really does."], "caution": "The crystal's structure or ground state is in some doubt; see the notes after the results.", "structure": {"cell": {"a": 5.09, "b": 8.788, "c": 9.071, "beta": 91.11}, "sites": [["Fe", "4e", 0, 0.3461, 0.25], ["Sn", "4a", 0, 0, 0], ["W", "4e", 0, 0.6638, 0.25], ["O", "8f", 0.1512, 0.1718, 0.6342], ["O", "8f", 0.1669, 0.4813, 0.6249], ["O", "8f", 0.19, 0.1614, 0.1294]], "relaxed_in": "r²SCAN+U (U = 2.5 eV on Fe and 3 eV on W)", "starting_structure": "a calculated one from the Alexandria database"}, "values": {"sites": {"Sn": {"isomer_shift_mm_per_s": 0.06, "quadrupole_splitting_mm_per_s": -0.13, "Vzz_1e21_V_per_m2": 1.54, "asymmetry": 0.5, "Vzz_axis": "at 48° to its shortest bond (to O)", "contact_hyperfine_field_T": null}}}, "ground_state": {"method": "r²SCAN+U", "program": "dft", "energy_above_hull_meV_per_atom": 100, "magnetic_order": "antiferromagnetic"}, "notes_on_the_results": {"notes": ["At Sn the calculation gives a contact hyperfine field of size 14.2 T.", "By Löwdin's projections, Sn's valence shell holds 0.82 s and 1.42 p electrons, of which the p orbital along the axis of Vzz holds 0.47 electrons, and the two across it 0.48 each on average. These counts move charge from anions to cations, so they compare only between sites with like neighbours, and to about 0.03 electron. In our tests an imbalance of under 0.2 electron followed the gradient poorly. In a few test crystals an s electron was worth about +3.6 mm/s of shift, and a p electron −0.4.", "The remaining notes are on the crystal's structure and ground state.", "The crystal's relaxation began in space group P-31c with 18 atoms in the primitive cell, and didn't keep that symmetry.", "The electrons with a U may settle in several states, and this is the lowest that a search found in this cell."]}, "run_times": {"this_property": ["r²SCAN single point, 3 runs (36 atoms, spin-polarised): from 31 s (24 k-points) to 92 s (90 k-points) on 16 vCPUs (AMD EPYC), summing to 3.5 min.", "r²SCAN single point with electric field gradients (36 atoms, 90 k-points, spin-polarised): 76 s on 16 vCPUs (AMD EPYC).", "Together these used 75 vCPU-minutes."]}}